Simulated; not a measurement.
{"material": "A free film of cubic (fluorite, Fm-3m) CeO2 with (110) faces, 3 layers of cations thick, at its crystal's own lattice, bare", "series": ["A free film of cubic (fluorite, Fm-3m) CeO2 with (110) faces, at its crystal's own lattice, bare. What changes is the thickness."], "method": "Plane-wave PAW DFT in VASP 6.6.1, with static nuclei and a 600 eV cutoff, on a neutral periodic film of Ce6O12 with 14 Å of vacuum and a dipole correction. It was cut from the crystal's r²SCAN+rVV10 structure (indexed on a cell of 5.427, 5.427 and 5.427 Å at 90.0°, 90.0° and 90.0°), with a face of 5.427 × 7.675 Å at 90.0°. Energies are on a 2×1 k-mesh that is shifted off Γ. Levels are on a 2×2 one with Γ, which can miss a band's edge, and so are HSE06's energies, as differences from r²SCAN+rVV10's. One-shot HSE06 is HSE06's energy and levels on r²SCAN+rVV10's orbitals, without self-consistency. There is no vibrational energy, substrate or electrode. The learned potential PET-MAD, with an electrostatic term of ours, relaxed 239 arrangements of a face on 1 cut between the layers of cations, with the inside held, and then 18 whole films. It also relaxed 1 start made from the forms that like films take at another thickness or strain, in a smaller cell or in a like compound. With steps from PET-MAD, r²SCAN+rVV10 relaxed 2 structures, and this is the lowest that keeps the phase. The others ended +0.00 eV from it. No larger cell was searched, and no other phase unless this film or a like one fell into it. Every atom was free, with no symmetry. The other functionals' values are single points on that structure and on its crystal's. By our own marks, a film keeps its phase if at most a twentieth of its middle layers' bonds break, as few are new, and as vectors they lie within 0.35 Å of the crystal's on average. A bond that moves by over 1.2 Å counts as broken.", "known_errors": ["r²SCAN+rVV10's bare surface energies, as means over Wulff shapes, against 17 measured on oxides, nearly all by calorimetry on powders: 28% off on average (our mark is 25%), and 7 are too large in size; the changes between them are 79% off (mark 50%), and 37 of 49 go the right way. This missed our marks. The measurements disagree too: monoclinic ZrO2 has 3.45 J/m² by its heat of solution (Radha et al., 2009), and 1.93 by that of adsorbing water (Drazin and Castro, 2015).", "r²SCAN+rVV10's shifts of the outer atoms, against 18 from diffraction on TiO2, Al2O3, MgO and ZnO: 64% off on average (our mark is 40%), and 12 are too large in size; 16 of 18 have the right sign. This missed our marks.", "The crystals' ionisation energies in HSE06, one-shot or self-consistent, against 9 from photoemission on oxides and GaN: 7% off on average (our mark is 10%), and 3 are too large in size; the changes between them are 71% off (mark 50%), and 24 of 27 go the right way. This missed our marks.", "A search with twice the effort, from another seed, found a lower form, by over 0.02 J/m², in 0 of 40 bare films that keep their phase. The largest gain was 0.00 J/m², or 0% of their mean surface energy.", "The records give the forms so found, but a film with no such start may have missed as much.", "In PBEsol, Quantum ESPRESSO's energies for each area differ from VASP's by 1.1% on average, in 82 of our bare films.", "On average over the 20 of our bare CeO2 films that had both, one-shot HSE06 differs from self-consistent HSE06 by 1.1% in the energy for each area, -0.05 eV (-0.7%) in the ionisation energy and +1.02 eV (+32.1%) in the gap."], "thickness_at_the_crystal's_density_nm": 0.58, "r²SCAN+rVV10_phase": "Of the 16 bonds that its middle has as cut, it has broken 0, and it has made 0 new. As vectors they lie 0.07 Å from the crystal's. The coordination there is 8.0. So it keeps its phase.", "energies": {"about": "The film's energy over that of its crystal, for the area of its two faces, so it's their mean.", "surface_energy_J_per_m2": {"r²SCAN+rVV10": 1.496, "r²SCAN": 1.293, "PBEsol": 1.232, "LDA": 1.421, "one-shot HSE06": 1.264, "HSE06": 1.272, "spread_as_percent_of_the_main_value": 18}, "the_compound's_usual_phase": "cubic (fluorite, Fm-3m)", "the_film's_energy_over_that_phase's_crystal_meV_per_cation": {"r²SCAN+rVV10": 1296.2, "r²SCAN": 1120.2, "PBEsol": 1067.3, "LDA": 1231.6, "one-shot HSE06": 1095.6, "HSE06": 1102.3}}, "r²SCAN+rVV10_stress": {"about": "The film's stress beyond its crystal's, as the mean of its two faces. It's positive where a face would shrink, and x is along the cell's first axis.", "surface_stress_N_per_m": {"xx": -0.06, "yy": 4.23, "xy": 0.01}}, "levels_eV": {"the_top's_vacuum_over_the_bottom's": {"r²SCAN+rVV10": 0.0, "r²SCAN": 0.0, "PBEsol": 0.0, "LDA": 0.0, "HSE06": 0.0}, "about_the_edges": "Against the vacuum beside each face. The film's own edges are its last filled and first empty levels, wherever in the film they lie. The crystal's edges are those of the bulk, placed by the mean potential at the middle layers' cations, so they leave out surface states and confinement.", "the_film's_own_edges": {"r²SCAN+rVV10": {"top": {"ionisation_energy": 4.77, "electron_affinity": 3.18}, "bottom": {"ionisation_energy": 4.77, "electron_affinity": 3.18}, "gap": 1.59}, "one-shot HSE06": {"top": {"ionisation_energy": 5.31, "electron_affinity": 1.47}, "bottom": {"ionisation_energy": 5.31, "electron_affinity": 1.47}, "gap": 3.84}, "HSE06": {"top": {"ionisation_energy": 5.29, "electron_affinity": 2.45}, "bottom": {"ionisation_energy": 5.29, "electron_affinity": 2.46}, "gap": 2.83}}, "the_crystal's_edges": {"r²SCAN+rVV10": {"top": {"ionisation_energy": 5.31, "electron_affinity": 3.12}, "bottom": {"ionisation_energy": 5.31, "electron_affinity": 3.12}, "gap": 2.18}, "one-shot HSE06": {"top": {"ionisation_energy": 5.83, "electron_affinity": 1.39}, "bottom": {"ionisation_energy": 5.83, "electron_affinity": 1.39}, "gap": 4.44}, "HSE06": {"top": {"ionisation_energy": 5.92, "electron_affinity": 2.42}, "bottom": {"ionisation_energy": 5.93, "electron_affinity": 2.43}, "gap": 3.5}}}, "r²SCAN+rVV10_structure": {"about": "Coordinations are Hoppe's effective ones, with their weighted bond lengths. An anion's charge is Bader's, with its hydrogens'. A face's anions are those down to 1.2 Å under its outer layer of cations.", "space_group_within_0.05_A": "Pmmm", "its_cut_leaves_two_like_faces": true, "the_crystal": {"coordination": 8.0, "bond_A": 2.35, "bader_charge_e": 2.38, "anions": ["8 O on 4 cations at 2.35 Å, -1.19 e"]}, "layers_of_cations_from_the_top": {"coordination": [6.0, 8.0, 6.0], "bond_A": [2.283, 2.361, 2.283], "bader_charge_e": [2.31, 2.38, 2.31]}, "spacings_between_them_A": [1.796, 1.795], "their_changes_from_the_crystal's_percent": [-6.4, -6.4], "each_face's_anions_and_any_foreign_ones_inside": {"top": ["4 O on 3 cations at 2.33 Å, -1.16 e"], "bottom": ["4 O on 3 cations at 2.33 Å, -1.16 e"]}, "cell_A": [[5.427, 0.0, 0.0], [0.0, 7.675, 0.0], [0.0, 0.0, 17.8]], "fractional_positions": {"O": "0.7636 0.7492 0.6056; 0.2354 0.2489 0.6056; 0.7631 0.2507 0.6056; 0.2358 0.7503 0.6055; 0.7523 0.9999 0.5003; 0.2466 0.4996 0.5002; 0.7523 0.4999 0.4999; 0.2466 0.9997 0.4998; 0.7627 0.2492 0.3945; 0.7630 0.7507 0.3945; 0.2353 0.7489 0.3945; 0.2349 0.2502 0.3944", "Ce": "0.0000 0.9996 0.6009; 0.9989 0.4998 0.6009; 0.4994 0.2498 0.5001; 0.4994 0.7498 0.5000; 0.9987 0.0000 0.3992; 0.9998 0.4998 0.3992"}}, "run_times": ["a crystal's r²SCAN+rVV10 relaxation in VASP, with steps from PET-MAD (12 atoms): 352 s on 16 vCPUs (AMD EPYC).", "a search of the faces with the learned potential PET-MAD, 2 runs (18 atoms): 108 to 111 s each on 16 vCPUs (AMD EPYC, Intel Xeon).", "a film's r²SCAN+rVV10 relaxation in VASP, with steps from PET-MAD, 2 runs (18 atoms): 1,792 to 1,935 s each on 8 vCPUs (AMD EPYC, Intel Xeon).", "relaxations with the learned potential PET-MAD (18 atoms): 34 s on 8 vCPUs (AMD EPYC).", "a film's single points in VASP, in r²SCAN+rVV10, r²SCAN, PBEsol and the LDA, with Bader's charges by critic2 (18 atoms): 403 s on 8 vCPUs (Intel Xeon).", "a film's one-shot HSE06 single point in VASP, after one in r²SCAN+rVV10 (18 atoms): 175 s on 16 vCPUs (AMD EPYC).", "a film's HSE06 single point in VASP, after one in r²SCAN+rVV10 (18 atoms): 1,282 s on 16 vCPUs (AMD EPYC).", "a crystal's single points in VASP, in r²SCAN+rVV10, r²SCAN, PBEsol and the LDA, with Bader's charges by critic2 (12 atoms): 156 s on 8 vCPUs (AMD EPYC).", "a crystal's one-shot HSE06 single point in VASP, after one in r²SCAN+rVV10, 2 runs (12 atoms): 147 to 158 s each on 8 vCPUs (AMD EPYC).", "a crystal's HSE06 single point in VASP, after one in r²SCAN+rVV10 (12 atoms): 1,293 s on 16 vCPUs (AMD EPYC).", "a crystal's single points in VASP, in r²SCAN+rVV10, r²SCAN, PBEsol and the LDA, with Bader's charges by critic2 (12 atoms): 230 s on 16 vCPUs (AMD EPYC).", "a crystal's HSE06 single point in VASP, after one in r²SCAN+rVV10 (12 atoms): 1,043 s on 32 vCPUs (AMD EPYC)."]}